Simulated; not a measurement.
{"formula": "Nb2Pd3Se8", "space_group": "Pbam", "property": "point defect", "of": {"defect": "W on Nb's site"}, "method": {"name": "DD-RSH-CAM supercell at one k-point, with the atoms held where r²SCAN left them after a search in PBEsol, and corrected for its size", "program": "VASP 6.6.1, with our DFT code for the band gap and the permittivities, and pydefect 0.10.1 for the correction", "known_error": "Seventeen donors' levels were 0.19 eV from measured ones on average, but the six deeper than 0.1 eV were 0.4 off and the worst 1.7."}, "notes": ["Charges from +1 to −1 were calculated, in a supercell of 78 atoms whose images lie 10.8 Å apart. There, at one mean-value k-point, away from Γ, VASP relaxed ten defect structures with PBEsol, and then, with r²SCAN, the best at each charge that the defect held. A relaxation stops, often at its first step in the second functional, once it is predicted to gain under 4 meV more in the first or 8 meV in the second, and that gain is counted. One that runs out of steps may have up to 50 meV left. The size correction (after Kumagai and Oba) uses a static permittivity of 12.9 to 19.2 by axis.", "Only the nearest neighbours are listed, so longer bonds may be left out.", "Spin–orbit coupling is left out, though it is strong in the 5d shell of W, so any level or spin that involves that shell is less sure."], "values": {"host_band_gap_eV": 1.0, "stable_charges": [1, 0], "further_charges_may_be_stable": true, "transition_levels": [{"charges": "+1/0", "above_valence_band_eV": 0.8, "below_conduction_band_eV": 0.2}]}, "structure": {"cell": {"a": 11.029, "b": 15.384, "c": 3.592}, "sites": [["Pd", "2a", 0, 0, 0], ["Pd", "4g", 0.1398, 0.2776, 0], ["Nb", "4h", 0.2, 0.8776, 0.5], ["Se", "4g", 0.0316, 0.8427, 0], ["Se", "4g", 0.2227, 0.0011, 0], ["Se", "4h", 0.0672, 0.3756, 0.5], ["Se", "4h", 0.2341, 0.7131, 0.5]], "relaxed_in": "r²SCAN", "starting_structure": "a calculated one from the Materials Project"}, "ground_state": {"method": "r²SCAN", "program": "our DFT code", "energy_above_hull_meV_per_atom": 0, "magnetic_order": "none"}, "notes_on_the_results": {"notes": ["VASP then ran DD-RSH-CAM on two of the defect's structures and on the perfect cell, with the atoms held. Those are the states that were stable in r²SCAN or might become so, with any other spin that lay lowest in PBEsol but that neither of the two could hold, and the hybrid hasn't tested any other charge. The valence-band top is the perfect cell's highest level, moved by r²SCAN's step from its k-point to the true top, and the gap of 1.0 eV is DD-RSH-CAM's by our DFT code. DD-RSH-CAM's share of exact exchange falls from 100% at short range to 8% at long range, which is the inverse of the crystal's electronic permittivity, and is half way between at 0.4 Å. Where a band edge is made of d levels whose shell isn't full, DD-RSH-CAM's gap can be far too wide: by 1 to 3 eV in the monoxides from MnO to NiO (Liu et al., 2020, J. Phys.: Condens. Matter 32, 015502). In our tests it is 0.7 eV too wide in TiO₂, whose shell is empty, and in LiCoO₂, whose cobalt has no moment, it is 6.5 eV where HSE06 gives 4.2.", "As the Fermi level rises through the gap, the defect's charge goes from +1 to 0. (+1/0) lies 0.80 eV above the valence-band top and 0.20 eV below the conduction-band bottom. No negative state was found to be stable in the gap.", "Counting from the valence-band top, the study from r²SCAN's energies, in HSE06's gap of 1.0 eV, has (+1/0) at 0.97 eV. That puts (+1/0) 0.04 eV below HSE06's conduction-band bottom.", "At a charge of +1, it has 6 Se at 2.51 to 2.59 Å and 2 Pd at 2.93 Å, where Nb had 6 Se at 2.56 to 2.64 Å and 2 Pd at 2.95 Å. At a charge of 0, with one unpaired electron and 65% of the atoms' spin on one W, it has 6 Se at 2.52 to 2.59 Å and 2 Pd at 2.95 Å, where Nb had 6 Se at 2.56 to 2.64 Å and 2 Pd at 2.95 Å.", "Where W has a partly filled d or f shell, its levels are less sure, since its structures and spins come from semilocal functionals, and a hybrid too can misplace such a shell. This method has missed carriers that trap themselves on low-spin Co in its oxides, so it may miss one on Pd here, and a level near a band edge may in truth be deeper. At a charge of −1 the extra electrons spread widely from each of the search's usual starting structures that settled in PBEsol, whose conduction band lies too low. So four distorted starting structures were relaxed again at a k-point where that band lies 0.38 eV higher. None gave a settled structure with those electrons localised in the gap. A DX centre isn't ruled out.", "The remaining notes are on the crystal's structure and ground state.", "At its size, the gap in r²SCAN is typically 20 to 40% too narrow, by our tests, and can be under half the real one."]}, "run_times": {"this_property": ["Our DFT code, r²SCAN DFPT permittivity and Born charges with their ground state (26 atoms, 72 k-points, further k-points of its own for the field's response): 2.7 min on 16 vCPUs (AMD EPYC).", "Our DFT code, RPA@r²SCAN dielectric matrix at one q-point with its ground state (26 atoms, 3 k-points, 2,542 empty bands, 100 eV screening cutoff): 96 s on 16 vCPUs (AMD EPYC).", "Our DFT code, DD-RSH-CAM single point, 2 runs (26 atoms, 24 k-points): 7.5 to 8.3 min each on 32 vCPUs (Intel Xeon).", "Our DFT code, DD-RSH-CAM's screened stand-in single point with band energies (26 atoms, 24 k-points, bands at 4 k-points): 7.5 min on 32 vCPUs (Intel Xeon).", "Our DFT code, r²SCAN single point (26 atoms, 20 k-points): 37 s on 4 vCPUs (Intel Xeon).", "Our DFT code, HSE06 single point with band energies (26 atoms, 24 k-points, bands at 4 k-points): 7.4 min on 32 vCPUs (Intel Xeon).", "Our DFT code, HSE06 single point (26 atoms, 24 k-points): 7.0 min on 32 vCPUs (Intel Xeon).", "Our DFT code, r²SCAN single point with band energies (26 atoms, 32 k-points, bands at 4 k-points): 84 s on 4 vCPUs (Intel Xeon).", "Our DFT code, r²SCAN DFPT Γ-point phonons, permittivity and Born charges with their ground state (26 atoms, 72 k-points, further k-points of its own for the field's response): 11 min on 16 vCPUs (Intel Xeon).", "pydefect, finite-size charge corrections, 10 runs: 2 s each on 4 vCPUs (AMD EPYC), summing to 20 s.", "Its runs, timed or not, include those on the perfect crystal, and the semilocal search for the defect's structures."]}}